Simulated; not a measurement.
{"step": "Rh(EtCp)(CO)2* + O* → Rh(CO)2* + cyclo[C(CH2CH3)(O)CHCHCHCH]*", "covered_by": "O*, 12 in the cell, or 7.6 a nm²", "abbreviations": {"EtCp": "ethylcyclopentadienyl, C7H9"}, "face": "Rh(111)", "about": "Part of a network of reactions for the thermal atomic layer deposition of Rh on itself. The slab was cut from the crystal at rev-vdW-DF2's lattice (a = 3.811 Å), and is 6.6 Å thick, with its lowest 50% of atoms held. In rev-vdW-DF2's tests of this slab with Cl, CO and an adatom, a finer k-mesh than the energies' moved an energy of adsorption by up to 0.01 eV (0.6%), a wider cell (where the site was the same) by 0.04 eV (2.1%), and more held layers by 0.06 eV (3.0%), where the percentages are of those energies' mean size. The clean slab has no moment in rev-vdW-DF2, but r²SCAN+rVV10 has a magnetic state that is 3 meV an atom lower, which isn't used.", "method": "Plane-wave PAW DFT in our DFT code. rev-vdW-DF2 made the structures and vibrations, from starts that learned potentials proposed, and r²SCAN+rVV10, optB88-vdW and RPBE are single points on those structures. optB88-vdW is close kin to rev-vdW-DF2, so their agreement shows little. RPBE has no dispersion, so it binds large fragments too weakly, to the slab and to each other. A star marks what is adsorbed. Energies are electronic, with no zero-point energy unless they say so. PET-MAD ran with D3 dispersion. The slab is Rh100, with its lowest 50 atoms held, in a cell of 1.57 nm² by 25 Å, with a dipole correction. Its k-mesh is 2×2 shifted for structures and 3×3 for energies, which are extrapolated from a Gaussian smearing of 0.2 eV. Each energy had a search for lower electronic states. rev-vdW-DF2's also tested for a magnet, and the other methods have spin only where it found one. In a bond or a structure the slab's atoms are marked (s) and the layer's (l), and z is from the slab's highest atom under the layer alone. Atoms count as bonded within 1.22 times the sum of their covalent radii plus 0.1 Å, and hollows of different stacking aren't told apart. Wavenumbers are with the slab held still, so by the reduced mass the stretch of a bond to one of its atoms is too low, by up to about half where that atom is much the lighter. The layer is held still too, so the stretch of a heavy atom's bond to one of its light atoms can be several times too low. The layer's copies are spectators, and whatever the equation names is added to them. Every structure has that same count, which stay whole on the slab but are arranged anew, and its energy is taken against the layer alone, as its own search arranged it, which needn't be the lowest way. What is added can squeeze the spectators into the rest of a small cell, which can cost more than on a wide face at this coverage. Only a metal atom that is added, bare or in a complex, may bond to spectators, and not if one of its ligands is their like. Any other bond to one counts as another species, and so as another step. Whether such a layer would form, or last at a process's temperature, isn't tested here. Each reactant and product is at its lowest found, in a cell of its own with the whole layer. But Rh(EtCp)(CO)2* was sought by landing the free molecule, so a lower form may lie behind a barrier. A path may pass through such a form, and the values still count from the given one.", "the_layer_alone_in_rev-vdW-DF2": {"copies_by_their_bonds": {"O to 3 Rh": 12}}, "search": "The learned potential PET-MAD began 64 scans, tried tops in 96 further arrangements of the spectators, and refined the lowest. DFT tried 2 of its lowest paths, and a lower one may exist. Moves between sites, of the spectators too, are taken to be faster than the step.", "known_errors": ["Against 15 barriers of small molecules on Ru, Rh, Ir and NiAl, derived from measurements (three are those of functionals that match molecular beams, one of them RPBE), the mean absolute error was 0.41 eV (46% of the mean size) in rev-vdW-DF2, 0.50 (55%) in r²SCAN+rVV10, 0.35 (39%) in optB88-vdW and 0.16 (18%) in RPBE. On average rev-vdW-DF2 put the 7 from the gas 0.56 eV (77%) too low, the 5 splittings on the surface 0.29 eV (31%) too low and the 3 recombinations 0.28 eV (22%) too high. In rev-vdW-DF2, 29 differences between them of over 0.2 eV (0.87 on average) were 58% off, and 86% had the right sign. So rev-vdW-DF2 missed our pass mark (0.2 eV and 25%, with differences under 50% off and 85% right in sign). RPBE met it. Trends between faces are barely tested. No measured case had a halogen, a precursor or a large ligand, or was on Mo or a silicide.", "In all 26 whole reactions that were checked against tabulated enthalpies (of metal halides, carbonyls and RuO₄), all four methods put the way from the gaseous precursor to the film too far uphill, by a mean 1.6 to 1.9 eV a molecule (47% to 57% of the mean size). Their spread doesn't show this error, and how it's shared among the steps is unknown.", "That check is of clean faces. Among spectators only two values were checked, water's binding among O on Ru and CO's barrier to burning among O on Rh (with 0.44 of a layer, against the measured 0.5), and the mean absolute error was 0.18 eV (20% of the mean size) in rev-vdW-DF2, 0.33 (37%) in r²SCAN+rVV10, 0.18 (21%) in optB88-vdW and 0.27 (30%) in RPBE. These are too few for a pass.", "A lower arrangement may exist. A fragment that is no step's reactant has seldom had such a start.", "Of 161 random states and tops on covered faces, a search twice as long from another seed found one lower by over 0.1 eV for 29 (18%), by 1.12 eV at most, and only a higher one for 25. It found one for 1 of the 2 that had none.", "In 14 random cases with no spin in the narrower cells, VASP's r²SCAN+rVV10 gave the saddles' heights over their two ends within 0.008 eV of this program's on average (1.0% of their mean size), and 0.04 eV at worst."], "outcome": "On the lowest proposed path DFT couldn't converge this step's saddle, so the barrier is only an estimate, which may be too high or too low. The top is no stationary point: DFT relaxed it with its reacting coordinates held where PET-MAD's path was highest, and with springs on any other bond within the adsorbate that was about to part. ", "top_above_the_reactants_eV": {"clean": {"r²SCAN+rVV10": 1.66, "optB88-vdW": 1.84, "RPBE": 2.42}}, "in_rev-vdW-DF2": {"apart": {"Rh(EtCp)(CO)2*": "Rh to 3 Rh; C to 1 Rh (×2)", "O*": "O to 3 Rh"}, "at_the_top": {"bonds_to_the_slab_Å": {"Rh1–Rh(s)": [2.58, 2.62, 2.77, 3.12], "C10–Rh(s)": [2.16], "C12–Rh(s)": [2.23], "C14–Rh(s)": [2.15], "C16–Rh(s)": [2.29], "O22–Rh(s)": [1.97]}, "own_bonds_Å": {"C2–C6": 1.53, "C6–C9": 1.55, "C9–C10": 1.53, "C10–C12": 1.42, "C12–C14": 1.46, "Rh1–C16": 2.09, "C9–C16": 1.57, "C14–C16": 1.44, "Rh1–H17": 1.77, "C16–H17": 1.19, "Rh1–C18": 1.92, "C18–O19": 1.15, "Rh1–C20": 1.92, "C20–O21": 1.15, "C9–O22": 1.41}, "bader_charge_e": -0.17, "bader_charges_e": {"Rh1": 0.36, "C2": 0.03, "C6": 0.04, "C9": 0.54, "C10": -0.08, "C12": -0.07, "C14": -0.07, "C16": -0.2, "C18": 0.99, "O19": -1.08, "C20": 0.97, "O21": -1.09, "O22": -0.91}, "work_function_eV": {"the_layer_alone": 6.37, "with_it": 5.35}, "wavenumbers_cm-1": "35 56 75 84 87 93 101 115 142 163 173 193 221 249 257 277 297 317 341 356 396 415 429 436 475 507 576 582 649 717 762 778 834 846 893 926 936 959 995 999 1035 1059 1098 1115 1141 1256 1270 1294 1315 1361 1363 1379 1416 1449 1453 1992 2020 2130 2924 2956 2965 3020 3033 3073 3092 3105", "to_the_nearest_spectators_Å": ["H15–O(l) 2.21", "C12–O(l) 2.71", "H11–O(l) 2.88"], "structure_Å": "Rh1 0.00 0.00 1.95; C2 2.88 -1.07 4.40; H3 2.01 -0.45 4.63; H4 3.46 -0.58 3.61; H5 3.50 -1.10 5.31; C6 2.49 -2.49 4.00; H7 1.75 -2.91 4.70; H8 3.38 -3.14 4.05; C9 1.96 -2.65 2.55; C10 1.67 -4.15 2.36; H11 2.37 -4.87 2.77; C12 0.27 -4.36 2.29; H13 -0.25 -5.28 2.58; C14 -0.40 -3.06 2.22; H15 -1.45 -2.95 2.50; C16 0.55 -1.99 2.30; H17 0.28 -1.25 3.18; C18 1.10 1.28 2.85; O19 1.63 2.08 3.49; C20 -1.75 0.32 2.69; O21 -2.74 0.50 3.24; O22 2.97 -2.19 1.69; Rh(s) -0.04 -2.56 0.16; Rh(s) -1.45 -0.37 -0.20; Rh(s) 1.30 -0.33 -0.25; Rh(s) -0.09 1.87 -0.08; Rh(s) 1.25 -4.83 0.35; Rh(s) 2.63 -2.62 -0.20; O(l) -2.65 -4.20 1.12; O(l) 1.21 -6.65 1.18; O(l) 4.03 -6.56 1.14"}}, "notes": ["Some of the clean face's values are from a cell of another width."], "doubts": ["Some of these results are doubtful; see the notes after them."], "notes_on_the_results": {"doubts": ["On PET-MAD 13 of 112 starts of Rh(EtCp)(CO)2* on the clean face broke up, so it may split as it lands. Its state is only the lowest that stayed whole.", "On the clean face, the new bond has already formed in the minimum before the top. DFT didn't follow the way there, so the barrier may be too low."]}, "run_times": ["a search for a fragment's layers with the learned potential PET-MAD (133 atoms): 1,316 s on 16 vCPUs (AMD EPYC).", "anneals by molecular dynamics, and relaxations with a learned potential, and not DFT (112 atoms): 91 s on one shared H100.", "relaxations with a learned potential, and not DFT (112 atoms): 1 s on one shared H100.", "rev-vdW-DF2 relaxation of a slab in our DFT code, 5 runs (112 atoms): 83 to 460 s each on 16 vCPUs (AMD EPYC, Intel Xeon).", "rev-vdW-DF2 single point on a slab in our DFT code, with a search for lower electronic states, 3 runs (112 atoms): 50 to 795 s each on 16 vCPUs (AMD EPYC).", "a search for a fragment's poses with the learned potential PET-MAD (121 atoms): 2,122 s on 16 vCPUs (AMD EPYC).", "a search for a step's saddles with the learned potential PET-MAD, 2 runs (122 to 134 atoms): 6,443 to 10,142 s each on 16 vCPUs (Intel Xeon).", "a search for a fragment's poses among spectators with the learned potential PET-MAD (133 atoms): 2,331 s on 16 vCPUs (Intel Xeon).", "rev-vdW-DF2 search for a saddle and its ends in our DFT code, with the learned potential PET-MAD choosing the steps (134 atoms): 9,599 s on 16 vCPUs (AMD EPYC).", "r²SCAN+rVV10 single point on a slab in our DFT code, with a search for lower electronic states, 2 runs (112 to 134 atoms): 305 to 473 s each on 16 vCPUs (AMD EPYC, Intel Xeon).", "optB88-vdW single point on a slab in our DFT code, with a search for lower electronic states, 2 runs (112 to 134 atoms): 109 to 466 s each on 16 vCPUs (AMD EPYC, Intel Xeon).", "RPBE single point on a slab in our DFT code, with a search for lower electronic states, 2 runs (112 to 134 atoms): 99 to 169 s each on 16 vCPUs (AMD EPYC, Intel Xeon).", "a run of our DFT code that needed more memory (134 atoms): 1,350 s on 16 vCPUs (AMD EPYC).", "rev-vdW-DF2 single point on a slab in our DFT code, with a search for lower electronic states (134 atoms): 1,038 s on 32 vCPUs (AMD EPYC).", "rev-vdW-DF2 force constants of an adsorbate by finite differences in our DFT code, 4 runs (134 atoms): 1,337 to 2,303 s each on 16 vCPUs (AMD EPYC, Intel Xeon)."]}